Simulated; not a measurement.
{"material": "amorphous SiO₂/largely crystalline HfO₂ with an oxide layer of 75% Y and 25% Sr", "family": "dipole layers between amorphous silica and largely crystalline hafnia", "design": {"dopant": "Sr", "codopant": "Y", "share": 75}, "added_cations_1e14_per_cm2": {"Sr": 1.81, "Y": 5.44}, "method": "Learned potentials made this structure. NEP89 quenched the two films, and PET-MAD relaxed them, and then, with every mass set to 25 u, melted the middle of the stack at 5000 K, held it at 3200 K for 4.5 ps, cooled it to 1400 K in 9 ps and then to 100 K, and relaxed it. r²SCAN at 500 eV (PAW, Γ point, dipole correction) then relaxed it for up to 12 steps, towards 0.12 eV/Å. Atoms tagged 0 stayed where the potentials put them, and those tagged 2 moved as one body. The undoped stacks' and crystalline oxides' values were calculated beforehand in the DFT code, with the same PAW files. A threshold shift is the vacuum step of a blank, which is the same stack with a layer of HfO₂, less this stack's.", "check_against_measurements": "This method missed its check: for six elements, differences between mean shifts were 0.32 V off, where 0.25 was allowed and predicting no change gives 0.44. That supports a large change's direction, and not its size. The other quantities are unchecked. Measured with Sr alone, in other stacks: the most negative of five caps of unknown dose (Kirsch et al., Applied Physics Letters, 2008), whose shifts were 0.25 to 0.6 V in size (Sivasubramani et al., VLSI Symposium 2007). Measured with Y alone, in other stacks: −0.14 V for 0.1 nm of its oxide, and −0.22 V for 0.7 nm (Zheng et al., IEEE Transactions on Electron Devices, 2022).", "limits": "There is no silicon channel, gate metal or fixed charge, and the layer was put at the interface by hand. The potentials have no explicit long-range electrostatics. PET-MAD's energies favour large dipoles more than r²SCAN's do, so it probably exaggerates differences between layers. The slab's free faces can set its gap. The melt's height is fixed by an assumed volume for each oxide, which the added thickness mostly repeats.", "note": "This is one small glass. Its step scatters from glass to glass by 0.6 to 1.2 V, depending on the layer, so only the mean of many is a prediction. A state's shares are as the DFT code divides it among the atoms, and another division would give other shares.", "zero_of_the_shifts": "The blank only adds HfO₂ to HfO₂, which should shift nothing, yet its vacuum step lies 0.26 ± 0.05 V from that of the stack with no layer, for an unknown cause. So the zero of these shifts is unsure by about that much, and those from the blank were mostly more negative than the measured ones.", "threshold_shift_of_all_cells_V": {"mean": -0.587, "standard_error": 0.08, "cells": 128, "mean_from_the_stack_with_no_layer": -0.322}, "r2SCAN": {"vacuum_step_hafnia_less_silica_eV": -0.646, "slab_gap_eV": 4.094, "highest_filled_state_shares": {"Si": 0.0, "O": 0.94, "Hf": 0.04, "Y": 0.01, "Sr": 0.0}, "lowest_empty_state_shares": {"Si": 0.1, "O": 0.6, "Hf": 0.11, "Y": 0.15, "Sr": 0.04}, "threshold_shift_V": -0.747, "largest_force_left_eV_per_angstrom": 0.099, "dopants": {"Sr": {"effective_coordination_number": 4.77, "oxygen_bond_angstrom": 2.579, "share_of_its_oxygens_on_Si": 0.33, "share_of_its_oxygens_on_Hf": 0.67}, "Y": {"effective_coordination_number": 5.11, "oxygen_bond_angstrom": 2.267, "share_of_its_oxygens_on_Si": 0.36, "share_of_its_oxygens_on_Hf": 0.64}}, "Si_O_Si_bridges": 41, "oxygens_on_one_Si": 14, "O_O_bonds": 0}, "structure_from_the_learned_potentials": {"cell_angstrom": [10.5, 10.5, 29.0], "elements": "Si O O O O O O O O O Si Si O Si O O O O O Si O O Si Si Si O O Si O O O O O Si Si Si Si O O O Si O Si O O Si O Si O O O O O O O Si Si O O Si O Si Si O O Si O O O O O Si Hf Hf O Hf Hf O O O Hf O Hf O O O O O O O O O O O Hf Hf O O O O O O O O O O O Hf O O O Hf O Hf Hf O Hf O O Hf O Hf Hf O O Hf O O Hf O O Hf Hf O Hf O O O Hf O Hf O O Hf Y Y O Sr Y Sr Y O Y O O O O Y O O O O O", "tags": "0100100000001111101000011001101000111101010101101010101100100110000111101112121222122222222111221122211212211212121112121222111221112121111212211111111111111111111", "positions_angstrom": [[1.001, 0.464, 6.121], [0.326, 9.285, 10.116], [0.733, 9.462, 5.494], [10.414, 1.648, 5.78], [0.484, 0.307, 16.866], [9.079, 9.995, 8.458], [3.467, 5.588, 7.333], [7.79, 6.24, 5.133], [2.524, 7.428, 5.508], [0.857, 7.606, 7.446], [3.625, 1.691, 6.585], [9.263, 5.832, 5.716], [0.156, 0.917, 12.873], [3.824, 8.92, 11.209], [3.194, 9.546, 12.555], [9.153, 2.71, 12.03], [7.463, 6.874, 11.804], [1.061, 4.887, 7.682], [3.909, 3.639, 11.743], [0.24, 6.236, 8.076], [2.949, 3.075, 7.071], [9.174, 3.035, 7.812], [0.988, 7.881, 5.843], [7.897, 3.198, 11.1], [2.492, 4.011, 11.081], [4.939, 6.402, 5.185], [7.831, 2.153, 5.755], [0.114, 1.92, 11.586], [0.407, 6.508, 9.727], [4.55, 7.909, 7.265], [4.977, 2.018, 9.913], [6.599, 3.22, 7.812], [0.977, 0.293, 7.727], [2.572, 4.368, 7.946], [8.995, 4.215, 16.228], [0.051, 10.467, 9.082], [1.532, 6.908, 10.945], [7.38, 8.94, 10.292], [10.41, 6.859, 5.123], [5.167, 8.144, 11.804], [3.802, 6.824, 6.3], [7.798, 2.14, 9.879], [9.294, 2.764, 6.189], [8.129, 4.472, 10.007], [5.089, 1.95, 5.917], [6.428, 7.672, 10.902], [2.726, 4.011, 9.486], [7.906, 3.385, 8.79], [1.32, 2.996, 11.558], [3.947, 0.714, 7.818], [2.405, 0.276, 14.95], [9.305, 6.053, 7.34], [0.016, 1.309, 10.079], [6.349, 5.993, 7.295], [2.804, 7.83, 10.531], [5.061, 2.518, 11.472], [7.565, 9.588, 8.789], [6.233, 4.165, 5.358], [0.722, 7.573, 12.192], [6.339, 5.727, 5.688], [6.504, 0.295, 8.563], [4.96, 0.612, 9.09], [1.96, 0.858, 16.42], [2.498, 0.951, 5.673], [7.126, 8.416, 7.77], [6.422, 2.822, 6.226], [9.533, 4.225, 5.463], [2.108, 5.507, 11.514], [5.756, 7.039, 9.572], [4.881, 1.253, 12.371], [4.383, 9.914, 10.046], [5.906, 7.376, 8.0], [8.928, 3.735, 19.63], [6.482, 2.712, 15.683], [9.059, 1.982, 18.898], [8.863, 7.062, 23.448], [7.017, 9.187, 16.397], [1.86, 8.316, 21.864], [3.688, 9.72, 20.142], [1.863, 0.341, 22.059], [3.612, 9.728, 22.348], [5.362, 8.316, 21.866], [5.354, 3.338, 19.706], [0.115, 5.912, 23.872], [3.612, 3.105, 23.819], [8.862, 5.589, 22.062], [0.112, 8.352, 23.82], [5.361, 3.065, 21.862], [7.108, 3.104, 23.818], [7.112, 8.354, 23.823], [3.614, 0.665, 23.872], [8.659, 9.375, 17.931], [3.612, 4.325, 20.319], [7.098, 9.342, 20.303], [3.612, 4.477, 22.348], [0.112, 9.726, 22.35], [0.275, 4.297, 20.205], [8.849, 2.553, 16.036], [0.113, 3.103, 23.817], [7.111, 0.664, 23.877], [1.863, 3.066, 21.863], [6.927, 1.491, 14.159], [1.385, 1.389, 19.348], [3.613, 5.914, 23.875], [7.565, 7.281, 16.21], [8.861, 8.316, 21.866], [5.364, 0.34, 22.058], [8.717, 0.68, 13.778], [1.929, 7.939, 15.341], [5.361, 5.591, 22.059], [8.688, 10.149, 15.443], [7.112, 9.727, 22.352], [5.808, 3.938, 17.721], [1.864, 7.061, 23.446], [4.988, 0.784, 17.978], [10.199, 5.056, 15.715], [5.38, 8.251, 19.748], [8.861, 0.34, 22.063], [6.895, 7.043, 18.993], [5.363, 1.812, 23.446], [7.101, 4.316, 20.22], [8.862, 1.812, 23.448], [5.362, 7.062, 23.448], [7.111, 5.915, 23.872], [3.772, 2.485, 18.572], [9.088, 0.809, 17.332], [5.443, 9.24, 17.895], [0.113, 0.664, 23.873], [1.863, 1.813, 23.446], [10.03, 6.888, 19.206], [8.644, 9.592, 12.763], [1.847, 9.977, 19.32], [7.111, 4.478, 22.347], [0.031, 9.533, 20.198], [0.113, 4.477, 22.347], [2.984, 0.003, 17.488], [5.96, 1.526, 19.507], [4.921, 6.284, 16.467], [8.875, 8.39, 19.711], [1.865, 5.591, 22.056], [6.647, 5.847, 17.396], [3.608, 8.355, 23.818], [8.861, 3.066, 21.864], [2.029, 3.206, 19.546], [1.439, 9.201, 13.73], [1.776, 6.446, 19.579], [2.021, 2.443, 16.439], [10.351, 7.248, 16.681], [4.523, 0.374, 14.203], [6.003, 5.99, 14.087], [3.616, 3.86, 16.667], [1.729, 8.222, 18.247], [3.527, 8.058, 16.855], [4.736, 1.666, 16.15], [2.071, 4.748, 18.193], [6.476, 3.346, 11.84], [5.441, 9.152, 15.199], [9.322, 8.206, 11.33], [6.933, 0.838, 17.014], [8.611, 4.627, 17.818], [7.488, 4.619, 15.599], [5.078, 3.87, 14.898], [3.942, 7.071, 19.093]]}, "structure_after_r2SCAN": {"cell_angstrom": [10.5, 10.5, 29.0], "elements": "Si O O O O O O O O O Si Si O Si O O O O O Si O O Si Si Si O O Si O O O O O Si Si Si Si O O O Si O Si O O Si O Si O O O O O O O Si Si O O Si O Si Si O O Si O O O O O Si Hf Hf O Hf Hf O O O Hf O Hf O O O O O O O O O O O Hf Hf O O O O O O O O O O O Hf O O O Hf O Hf Hf O Hf O O Hf O Hf Hf O O Hf O O Hf O O Hf Hf O Hf O O O Hf O Hf O O Hf Y Y O Sr Y Sr Y O Y O O O O Y O O O O O", "tags": "0100100000001111101000011001101000111101010101101010101100100110000111101112121222122222222111221122211212211212121112121222111221112121111212211111111111111111111", "positions_angstrom": [[1.001, 0.464, 6.121], [0.384, 9.255, 10.052], [0.733, 9.462, 5.494], [10.414, 1.648, 5.78], [0.879, 0.159, 16.604], [9.079, 9.995, 8.458], [3.467, 5.588, 7.333], [7.79, 6.24, 5.133], [2.524, 7.428, 5.508], [0.857, 7.606, 7.446], [3.625, 1.691, 6.585], [9.263, 5.832, 5.716], [0.35, 0.887, 12.773], [3.878, 8.886, 11.153], [3.27, 9.533, 12.479], [9.234, 2.652, 11.994], [7.53, 6.842, 11.754], [1.061, 4.887, 7.682], [3.969, 3.652, 11.74], [0.24, 6.236, 8.076], [2.949, 3.075, 7.071], [9.174, 3.035, 7.812], [0.988, 7.881, 5.843], [7.962, 3.158, 11.092], [2.556, 4.033, 11.072], [4.939, 6.402, 5.185], [7.831, 2.153, 5.755], [0.218, 1.904, 11.521], [0.433, 6.504, 9.729], [4.55, 7.909, 7.265], [4.983, 2.044, 9.874], [6.599, 3.22, 7.812], [0.977, 0.293, 7.727], [2.572, 4.368, 7.946], [9.404, 4.026, 15.89], [0.061, 10.45, 9.063], [1.583, 6.915, 10.94], [7.406, 8.911, 10.268], [10.41, 6.859, 5.123], [5.225, 8.133, 11.771], [3.802, 6.824, 6.3], [7.814, 2.12, 9.863], [9.294, 2.764, 6.189], [8.192, 4.447, 10.012], [5.089, 1.95, 5.917], [6.479, 7.649, 10.878], [2.794, 4.053, 9.48], [7.906, 3.385, 8.79], [1.379, 3.009, 11.481], [3.947, 0.714, 7.818], [2.803, 0.291, 14.814], [9.305, 6.053, 7.34], [0.048, 1.301, 10.027], [6.349, 5.993, 7.295], [2.868, 7.79, 10.472], [5.113, 2.528, 11.438], [7.565, 9.588, 8.789], [6.233, 4.165, 5.358], [0.802, 7.617, 12.184], [6.339, 5.727, 5.688], [6.504, 0.295, 8.563], [4.969, 0.619, 9.082], [2.367, 0.766, 16.314], [2.498, 0.951, 5.673], [7.126, 8.416, 7.77], [6.422, 2.822, 6.226], [9.533, 4.225, 5.463], [2.139, 5.513, 11.524], [5.781, 7.005, 9.565], [4.98, 1.228, 12.281], [4.422, 9.885, 9.995], [5.906, 7.376, 8.0], [9.458, 3.659, 19.348], [6.826, 2.596, 15.523], [9.566, 1.915, 18.601], [9.399, 6.891, 23.202], [7.457, 9.013, 16.18], [2.395, 8.146, 21.617], [4.253, 9.603, 19.89], [2.398, 0.171, 21.812], [4.148, 9.558, 22.101], [5.898, 8.146, 21.619], [5.87, 3.18, 19.486], [0.651, 5.742, 23.625], [4.148, 2.935, 23.572], [9.398, 5.419, 21.816], [0.648, 8.181, 23.574], [5.896, 2.895, 21.616], [7.644, 2.934, 23.571], [7.647, 8.184, 23.577], [4.149, 0.494, 23.626], [9.114, 9.222, 17.702], [4.113, 4.182, 20.068], [7.622, 9.179, 20.056], [4.148, 4.306, 22.101], [0.648, 9.556, 22.104], [0.81, 4.146, 19.958], [9.205, 2.362, 15.72], [0.649, 2.933, 23.57], [7.647, 0.494, 23.63], [2.398, 2.896, 21.616], [7.119, 1.352, 13.986], [1.88, 1.22, 19.149], [4.149, 5.744, 23.628], [8.031, 7.115, 15.982], [9.397, 8.146, 21.619], [5.9, 0.17, 21.812], [8.937, 0.656, 13.639], [2.343, 7.869, 15.217], [5.897, 5.42, 21.812], [9.084, 9.989, 15.205], [7.648, 9.556, 22.106], [6.294, 3.77, 17.474], [2.4, 6.891, 23.199], [5.441, 0.606, 17.819], [10.612, 4.817, 15.309], [5.911, 8.077, 19.524], [9.397, 0.17, 21.816], [7.401, 6.861, 18.761], [5.899, 1.641, 23.199], [7.627, 4.164, 19.96], [9.398, 1.642, 23.201], [5.897, 6.891, 23.202], [7.646, 5.745, 23.626], [4.283, 2.321, 18.4], [9.494, 0.65, 17.111], [5.909, 9.062, 17.679], [0.649, 0.494, 23.626], [2.399, 1.643, 23.199], [10.505, 6.686, 18.991], [8.682, 9.659, 12.54], [2.363, 9.817, 19.157], [7.646, 4.307, 22.101], [0.532, 9.367, 19.967], [0.649, 4.307, 22.1], [3.406, -0.143, 17.312], [6.484, 1.376, 19.277], [5.373, 6.132, 16.29], [9.393, 8.23, 19.476], [2.401, 5.421, 21.809], [7.128, 5.694, 17.155], [4.144, 8.185, 23.571], [9.397, 2.895, 21.617], [2.523, 3.049, 19.272], [1.633, 9.223, 13.787], [2.318, 6.296, 19.428], [2.396, 2.344, 16.497], [10.889, 6.887, 16.521], [4.893, 0.216, 14.074], [6.318, 5.88, 13.916], [4.052, 3.738, 16.479], [2.226, 8.068, 18.096], [3.996, 7.909, 16.694], [5.119, 1.527, 16.008], [2.565, 4.677, 17.957], [6.535, 3.353, 11.808], [5.846, 8.957, 15.021], [9.404, 8.184, 11.274], [7.351, 0.657, 16.8], [9.116, 4.486, 17.494], [7.887, 4.468, 15.33], [5.433, 3.738, 14.717], [4.444, 6.927, 18.9]]}, "run_times": ["melt and quench of 2 cells with the learned potential PET-MAD, 64 runs (163 atoms): 2,223 to 6,086 s each on 4 vCPUs (AMD EPYC, Intel Xeon).", "r²SCAN relaxation, 128 runs (163 atoms): 107 to 1,267 s each on 16 vCPUs (AMD EPYC, Intel Xeon).", "HSE06 single point, 4 runs (163 atoms): 440 to 743 s each on 16 vCPUs (AMD EPYC)."]}